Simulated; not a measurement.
{"what": "the O 1s and Hf 4f XPS lines at a defect", "defect": "a dangling bond on O, backed by two Hf", "place": "1.6 Å into the amorphous HfO₂ from interface 1, monolayer WSe₂ under amorphous HfO₂", "stack": "amorphous HfO₂ on monolayer WSe₂", "series": ["XPS lines: the dangling bonds of one stack, in a stack of amorphous HfO₂ on monolayer WSe₂"], "model": "The clean cell has 210 atoms and is 13.2 × 11.4 Å in the plane. It repeats 6 Å of monolayer WSe₂ and 14 Å of amorphous HfO₂, with no vacuum. The periodic stack alternates unstrained monolayer WSe₂ with amorphous HfO₂, whose outermost O atoms are 12 Å apart, across van der Waals gaps. Two Se atoms have weak bonds, of 3.2 and 3.3 Å, to exposed Hf. The oxide's faces have 2.7 hydroxyl groups per nm². The oxide was melted and quenched alone, between flat walls, on the learned potential NEP89, and then annealed on the learned potential PET-MAD, while a restraint kept the film from polarising along the normal. This one was chosen from 8 that r²SCAN+rVV10 relaxed, by their energies, gaps, built-in fields and odd coordinations. r²SCAN+rVV10 aged it by keeping whichever of 126 local disturbances lowered it, and relaxed its atoms and its period. It is one model of many possible local structures.", "method": "XPS binding energies by ΔSCF in VASP 6.6.1, with plane waves to 420 eV and PAW potentials, in the screened hybrid HSE06, the meta-GGA r²SCAN and the GGA PBEsol, each self-consistent. A binding energy is the total energy with one core electron taken from one atom, less the ground state's, with the atoms held. The valence electrons relax about the hole. The hole is spherical and has no spin, and the other core electrons are frozen, so there are no multiplets, spin–orbit splittings, satellites or widths. The structures were relaxed beforehand in our DFT code's HSE06 with D3(BJ). The runs have the one k-point (¼, ¼, ¼). The electron leaves the cell, and the hole's periodic images are removed by this study's own solution of Komsa and Pasquarello's model, with the layers' calculated optical permittivities. That leaves a lone hole at its nearest interface, with the thick layer on each side going on for ever, and with any layer of under 8.5 Å between them as it is. No layer has free carriers. That model has 0.9 Å of vacuum on each side of the monolayer, which best fitted the calculated potential about holes in such stacks. The defect has the lowest form that a search found near its site, from starts that were built by rule or proposed by learned potentials. It's named as it was built, and its bonds show what it became. Only a few of the added and near atoms have a hole. Most near ones were picked for a bond to an added atom or for the largest change of their potential in our DFT code, so they aren't typical. Each charge has the spin that a search for lower electronic states found in our DFT code, and keeps it with the hole. Of the charges that stayed at the defect, those given are up to three that HSE06 has lowest as the Fermi level crosses the gap of monolayer WSe₂, with the one at its top, and the neutral one of a bare O vacancy. None under −4 was tried, and those over +4 only for some impurities and added protons. The defect's own images are removed by that model too, with static permittivities, and its cell is lined up with the clean stack at the far atoms. The PAW files are H, Hf_sv_GW, O, Se_GW and W_sv_GW. VASP's warning from BRMIX comes once, as a charged cell's run starts from neutral atoms' densities, and is harmless there. Where mixing didn't settle, a run went on by direct minimisation, and any error from FEXCP is that first try's.", "known_errors": "Against measurements, this study's HSE06 values (r²SCAN's at metals) were off on average by 0.32 eV (28.4%) in 55 shifts of atoms at interfaces or defects (with the right sign in 50 of the 51 of 0.3 eV or more), 0.33 eV (12.1%) in 16 shifts between layers (with the right sign in 16 of the 16 of 0.3 eV or more) and 0.42 eV (42% of a typical shift of 1 eV) in 38 lines counted from another element's or from a metal's Fermi level. Our marks are 25% with nine right signs in ten for each of the first two groups, and 0.5 eV for the third. By those, the first misses. Without GeO₂'s values, whose miss led us to change Ge's PAW file, the first group was 0.29 eV (26.6%) off, and the first misses. 49 more measured values have no calculated one. A measured peak's assignment to a bonding is itself often inferred, and some were measured on another shell, as Ga's and Ge's 3d. Of the shifts in the first two groups, O's 12 were 0.50 eV (32.1%) off. As a test of the frozen core, HSE06's shifts between gas molecules were set against all-electron ΔSCF in PySCF: O 1s was, on average over 15 shifts, 0.02 eV (1%) off; Hf 4f was, on average over 3 shifts, 0.29 eV (21%) too large. In r²SCAN, a cell of twice the area moved six shifts in three clean stacks by up to 0.04 eV (4% of a shift of 1 eV), and a 4 × 4 mesh of k-points by up to 0.01. A shift between two layers includes this model's interface dipole. Its error can only be judged from the band offsets, which have the functional's own error too. Over this study's defects the size checks average 0.02, 0.03 and 0.07 eV at charges 0, ±1 and ±2 (about 9, 3 and 6% of the initial-state changes), though far-reaching forms have none. At ±3 and ±4, where few have one, the correction for the defect's images averages 0.4 eV (25%). No higher charge has one, so those are the least sure. ", "conventions": "A shift is positive where the binding energy is higher, and counts from a layer's mean line in the clean stack: O 1s and Hf 4f from that of the amorphous HfO₂. A mean line is that of the layer's regular inner atoms, with their mean initial state and the mean screening of up to three of them. A shift's initial-state part is that of the core's Kohn–Sham level in the ground state, and its final-state part is the rest, which comes from how the hole is screened. Each binding energy is calculated as a difference from the same line in a gas, and put on an absolute scale by the measured O 1s at 539.9 eV in H₂O (as given in Huang, J. Chem. Theory Comput., 20, 7990, 2024). A shift uses no measured value. The valence edge of monolayer WSe₂ is the lone sheet's, at the layer's middle in the clean stack, in each functional's own bands, and a crystal's includes spin–orbit coupling. Its distance from this cell's last filled level is our DFT code's, with r²SCAN's for PBEsol. A measurement from the Fermi level is higher by that level's height over the edge. An IAO charge is an atom's charge in our DFT code's intrinsic atomic orbitals, in HSE06, without the hole. Atoms keep their numbers in the clean stack. A depth counts from the plane that divides two layers, which an interface's own atoms can lie on either side of. Interface 1 is monolayer WSe₂ under amorphous HfO₂. Interface 2 is monolayer WSe₂ over amorphous HfO₂. Added atoms follow the last. A change is an atom's binding energy with the defect, less its own in the clean stack. Places in Å count from the defect's centre, with z across the layers. A size check is what a cell of twice the area, relaxed again, would add to a line's initial-state part, going by the potential at that atom in our DFT code's HSE06. The values don't include it.", "mean_lines_of_the_clean_stack": [{"line": "Hf 4f", "layer": "amorphous HfO₂", "inner_atoms": 29, "of_which_a_hole_counts_in_the_mean": 3, "shift_eV": "the zero", "Hf 4f binding energy from the valence edge of monolayer WSe₂, less that of gaseous HfF₄ from the vacuum, eV": {"HSE06": -9.31, "r²SCAN": -9.08, "PBEsol": -8.93}, "standard_deviation_of_their_initial_state_shifts_in_PBEsol_eV": 0.28, "slope_of_the_layer's_initial_state_shifts_along_z_in_PBEsol_eV_per_nm": -0.06, "part of the line that is screening by the other layers, in the continuum model, eV": 0.0}, {"line": "O 1s", "layer": "amorphous HfO₂", "inner_atoms": 68, "of_which_a_hole_counts_in_the_mean": 3, "shift_eV": "the zero", "O 1s binding energy from the valence edge of monolayer WSe₂, eV": {"HSE06": 529.74, "r²SCAN": 529.91, "PBEsol": 530.18}, "standard_deviation_of_their_initial_state_shifts_in_PBEsol_eV": 0.26, "slope_of_the_layer's_initial_state_shifts_along_z_in_PBEsol_eV_per_nm": -0.06, "part of the line that is screening by the other layers, in the continuum model, eV": 0.0}], "the_same_atoms_in_the_clean_stack": [{"atom": "O159", "place": "1.5 Å into the amorphous HfO₂ from interface 1", "bonds_angstrom": {"H203": 0.963, "Hf74": 2.146, "Hf64": 2.178}, "bond_angles_degrees": [99, 118, 122], "iao_charge": -0.78, "O 1s shift, eV": {"HSE06": 1.51, "r²SCAN": 1.5, "PBEsol": 1.36}, "parts_of_PBEsol's_shift_eV": {"initial_state": 0.69, "final_state": 0.67}}, {"atom": "Hf64", "place": "3.0 Å into the amorphous HfO₂ from interface 1", "bonds_angstrom": {"O188": 2.09, "O162": 2.108, "O101": 2.156, "O141": 2.168, "O193": 2.171, "O159": 2.178, "O109": 2.369}, "iao_charge": 1.61, "Hf 4f shift, eV": {"HSE06": 0.69, "r²SCAN": 0.66, "PBEsol": 0.61}, "parts_of_PBEsol's_shift_eV": {"initial_state": 0.64, "final_state": -0.03}}], "with_the_defect": [{"charge": "−1", "net_spin_moment_mu_B": 0, "Fermi levels at which our DFT code's HSE06 has it lowest of the charges that stayed at the defect, in eV over the valence edge of monolayer WSe₂ where that layer comes nearest, in a gap of 1.75 eV": [0.0, 1.75], "place": "1.6 Å into the amorphous HfO₂ from interface 1", "atoms_with_a_hole": [{"atom": "O159", "which": "0.0 Å from the defect's centre", "place": "1.6 Å into the amorphous HfO₂ from interface 1", "bonds_angstrom": {"Hf64": 1.975, "Hf74": 1.998}, "bond_angles_degrees": [103], "iao_charge": -0.76, "O 1s shift, eV": {"HSE06": -1.33, "r²SCAN": -1.3, "PBEsol": -1.24}, "parts_of_PBEsol's_shift_eV": {"initial_state": -1.12, "final_state": -0.12}, "change_eV": {"HSE06": -2.84, "r²SCAN": -2.79, "PBEsol": -2.6}, "parts_of_PBEsol's_change_eV": {"initial_state": -1.81, "final_state": -0.79}, "size_check_eV": 0.0}, {"atom": "Hf64", "which": "2.0 Å from the defect's centre", "place": "2.9 Å into the amorphous HfO₂ from interface 1", "bonds_angstrom": {"O159": 1.975, "O188": 2.09, "O101": 2.214, "O162": 2.223, "O193": 2.234, "O141": 2.27, "O109": 2.344}, "iao_charge": 1.58, "Hf 4f shift, eV": {"HSE06": 0.07, "r²SCAN": 0.06, "PBEsol": 0.06}, "parts_of_PBEsol's_shift_eV": {"initial_state": 0.1, "final_state": -0.04}, "change_eV": {"HSE06": -0.62, "r²SCAN": -0.6, "PBEsol": -0.55}, "parts_of_PBEsol's_change_eV": {"initial_state": -0.55, "final_state": 0.0}, "size_check_eV": -0.01}], "near_atoms_angstrom": {"O159": [0.0, 0.0, 0.0], "Hf64": [-1.46, -0.25, 1.31], "Hf74": [1.56, 0.47, 1.16], "O193": [-0.23, 1.53, 1.87], "O188": [-2.33, -1.4, -0.2], "O109": [0.42, -0.7, 2.64], "O168": [2.31, -1.39, 0.94], "H204": [-2.52, -1.08, -1.09], "Se36": [0.23, -1.3, -3.24], "O101": [-1.9, -2.27, 2.08], "O162": [-3.39, 0.84, 1.2], "O174": [3.55, 0.87, 0.77], "Se39": [-1.41, 1.56, -3.23], "Hf96": [1.55, -2.54, 2.5], "O182": [2.12, 1.27, 3.12], "Hf73": [-0.59, 3.53, 1.8], "O141": [-1.98, 0.15, 3.48]}, "PBEsol's initial-state changes of the near atoms' lines, with no hole, eV": {"O159 1s": -1.81, "Hf64 4f": -0.55, "Hf74 4f": -0.51, "O193 1s": -0.37, "O188 1s": -0.34, "O109 1s": -0.14, "O168 1s": -0.3, "Se36 3d": -0.25, "O101 1s": -0.18, "O162 1s": -0.33, "O174 1s": -0.32, "Se39 3d": -0.12, "Hf96 4f": -0.18, "O182 1s": -0.33, "Hf73 4f": -0.21, "O141 1s": -0.28}}], "agreement_of_the_functionals_on_the_changes": {"margin": 0.1, "all methods": {"on_each_atom's_sign": {"agree": 2, "disagree": 0}, "on_each_pair's_order": {"agree": 1, "disagree": 0}}, "r²SCAN against HSE06": {"on_each_atom's_sign": {"agree": 2, "disagree": 0}, "on_each_pair's_order": {"agree": 1, "disagree": 0}, "mean_difference": 0.035, "mean_absolute_difference_as_percent_of_the_mean_size": 2.0, "mean_absolute_difference_in_changes_between_atoms_as_percent_of_their_mean_size": 1.4}, "PBEsol against HSE06": {"on_each_atom's_sign": {"agree": 2, "disagree": 0}, "on_each_pair's_order": {"agree": 1, "disagree": 0}, "mean_difference": 0.155, "mean_absolute_difference_as_percent_of_the_mean_size": 9.0, "mean_absolute_difference_in_changes_between_atoms_as_percent_of_their_mean_size": 7.7}}, "median minutes for one hole on 32 CPUs, with each functional starting from the last one's orbitals": {"PBEsol": 8.1, "r²SCAN": 6.6, "HSE06": 42.6}, "run_times": ["single points of the ground state in VASP, in PBEsol, then r²SCAN, then HSE06, 2 runs (209 to 210 atoms): 2,990 to 3,666 s each on 32 vCPUs (AMD EPYC, Intel Xeon).", "single points with a core hole in VASP, in PBEsol, then r²SCAN, then HSE06, 10 runs (209 to 210 atoms): 2,123 to 4,719 s each on 32 vCPUs (AMD EPYC, Intel Xeon)."]}